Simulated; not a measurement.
{"formula": "Sr2Ta2O7", "space_group": "Fd-3m", "property": "infrared spectrum", "method": {"name": "r²SCAN, from the harmonic vibrations at Γ and the Born charges", "program": "dft", "known_error": "In our tests of r²SCAN on 200 measured infrared and Raman lines of 41 crystals, half of the frequencies were within 1.6% and nine in ten within 7%, soft ones worst, but no intensity was compared with a measurement."}, "notes": ["By symmetry, the optical modes are A1g + Eg + 4T2g, seen in Raman spectra alone; 7T1u, seen in infrared spectra alone; and 3A2u + 3Eu + 2T1g + 4T2u, seen in neither.", "Only a few kinds of bond are examined in naming a mode's motion, so it may also stretch others.", "The lines are at their harmonic, transverse frequencies. Stability away from Γ wasn't calculated. Intensities are areas, averaged over directions and for a mole of the formula as it's written. A relative one has the largest as 100, and is null where symmetry forbids the line. Only the main shares of the kinetic energy are given.", "The values leave out spin–orbit coupling.", "The remaining notes are on the crystal's structure and ground state.", "The gap in r²SCAN is typically 20 to 30% too narrow, by our tests."], "caution": "Some of these results are doubtful; see the notes after them.", "values": {"infrared_active_lines": 7, "strongest_line_cm-1": 294, "its_intensity_km_per_mol": 5846, "total_intensity_km_per_mol": 17323, "highest_polar_longitudinal_frequency_cm-1": 731, "lines": [{"frequency_cm-1": 51, "symmetry": "T2u", "relative_intensity": null, "raman_active": false, "kinetic_energy": "Ta 90%"}, {"frequency_cm-1": 66, "symmetry": "T1u", "relative_intensity": 36, "raman_active": false, "kinetic_energy": "Ta 52%, Sr 36%"}, {"frequency_cm-1": 86, "symmetry": "T2u", "relative_intensity": null, "raman_active": false, "kinetic_energy": "Sr 90%"}, {"frequency_cm-1": 99, "symmetry": "Eu", "relative_intensity": null, "raman_active": false, "kinetic_energy": "Sr 77%, Ta 20%"}, {"frequency_cm-1": 132, "symmetry": "T1u", "relative_intensity": 0, "raman_active": false, "kinetic_energy": "Sr 80%"}, {"frequency_cm-1": 148, "symmetry": "T1u", "relative_intensity": 87, "raman_active": false, "kinetic_energy": "O 47%, Sr 32%, Ta 21%"}, {"frequency_cm-1": 174, "symmetry": "Eu", "relative_intensity": null, "raman_active": false, "kinetic_energy": "Ta 49%, O 30%, Sr 21%"}, {"frequency_cm-1": 241, "symmetry": "T2u", "relative_intensity": null, "raman_active": false, "kinetic_energy": "O 99%"}, {"frequency_cm-1": 267, "symmetry": "T1g", "relative_intensity": null, "raman_active": false, "kinetic_energy": "O 100%"}, {"frequency_cm-1": 274, "symmetry": "A2u", "relative_intensity": null, "raman_active": false, "kinetic_energy": "Ta 97%"}, {"frequency_cm-1": 280, "symmetry": "A2u", "relative_intensity": null, "raman_active": false, "kinetic_energy": "Sr 94%"}, {"frequency_cm-1": 294, "symmetry": "T1u", "relative_intensity": 100, "raman_active": false, "kinetic_energy": "Ta 53%, O 42%", "motion": "stretches Ta–O"}, {"frequency_cm-1": 325, "symmetry": "T2g", "relative_intensity": null, "raman_active": true, "kinetic_energy": "O 100%"}, {"frequency_cm-1": 327, "symmetry": "T1u", "relative_intensity": 21, "raman_active": false, "kinetic_energy": "O 96%"}, {"frequency_cm-1": 356, "symmetry": "Eg", "relative_intensity": null, "raman_active": true, "kinetic_energy": "O 100%"}, {"frequency_cm-1": 390, "symmetry": "T1u", "relative_intensity": 4, "raman_active": false, "kinetic_energy": "O 81%, Sr 19%"}, {"frequency_cm-1": 401, "symmetry": "Eu", "relative_intensity": null, "raman_active": false, "kinetic_energy": "O 67%, Ta 31%"}, {"frequency_cm-1": 402, "symmetry": "A2u", "relative_intensity": null, "raman_active": false, "kinetic_energy": "O 97%"}, {"frequency_cm-1": 425, "symmetry": "T2g", "relative_intensity": null, "raman_active": true, "kinetic_energy": "O 100%"}, {"frequency_cm-1": 496, "symmetry": "T2g", "relative_intensity": null, "raman_active": true, "kinetic_energy": "O 100%"}, {"frequency_cm-1": 506, "symmetry": "T1u", "relative_intensity": 48, "raman_active": false, "kinetic_energy": "O 94%", "motion": "stretches Ta–O"}, {"frequency_cm-1": 514, "symmetry": "A1g", "relative_intensity": null, "raman_active": true, "kinetic_energy": "O 100%"}, {"frequency_cm-1": 523, "symmetry": "T2u", "relative_intensity": null, "raman_active": false, "kinetic_energy": "O 100%", "motion": "stretches Ta–O"}, {"frequency_cm-1": 606, "symmetry": "T1g", "relative_intensity": null, "raman_active": false, "kinetic_energy": "O 100%", "motion": "stretches Ta–O"}, {"frequency_cm-1": 865, "symmetry": "T2g", "relative_intensity": null, "raman_active": true, "kinetic_energy": "O 100%", "motion": "stretches Ta–O"}]}, "structure": {"origin_choice": 2, "cell": {"a": 10.64}, "sites": [["Sr", "16c", 0, 0, 0], ["Ta", "16d", 0.5, 0.5, 0.5], ["O", "8a", 0.125, 0.125, 0.125], ["O", "48f", 0.4378, 0.125, 0.125]], "relaxed_in": "r²SCAN", "starting_structure": "a guess, made by putting other elements into another crystal's structure, and relaxing or resizing it with learned potentials"}, "ground_state": {"method": "r²SCAN", "program": "dft", "energy_above_hull_meV_per_atom": 56, "magnetic_order": "none"}, "notes_on_the_results": {"notes": ["The second strongest line, at 148 cm⁻¹, is 87% as strong as the strongest, so a small error could make them change places.", "The Born charges, as means over directions and each element's atoms, are 2.48 for Sr, 7.73 for Ta and −2.92 for O. A line's dipole needn't follow from the mean Born charges, since their principal values run from −5.68 to −1.41 for O. A flat surface's strongest phonon polariton, at which the permittivity is −1, lies at 680 cm⁻¹.", "The remaining notes are on the crystal's structure and ground state.", "The crystal lies 56 meV per atom above another structure of this formula, one from the Materials Project in space group Cmc2_1."]}, "run_times": {"this_property": ["r²SCAN DFPT Γ-point phonons, permittivity and Born charges with their ground state (22 atoms, 4×4×4 k-mesh, further k-points of its own for the field's response): 85 s on 16 vCPUs (Intel Xeon)."]}}